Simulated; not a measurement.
{"formula": "CaHf(AsO4)2", "space_group": "C2/m", "property": "band gap", "method": {"name": "HSE06, without phonons or spin–orbit coupling, but for the values that name the coupling", "program": "dft"}, "notes": ["The change that spin–orbit coupling makes to the gap is from HSE06 made self-consistent with it.", "Coordinates of k are in the reciprocal axes of the conventional cell."], "structure": {"cell": {"a": 8.372, "b": 5.594, "c": 7.188, "beta": 89.81}, "sites": [["Ca", "2a", 0, 0, 0], ["Hf", "2c", 0, 0, 0.5], ["As", "4i", 0.3594, 0, 0.2626], ["O", "4i", 0.2386, 0, 0.4499], ["O", "4i", 0.2726, 0, 0.058], ["O", "8j", 0.0242, 0.2499, 0.7165]], "relaxed_in": "r²SCAN", "starting_structure": "a calculated one, made by putting other elements into a structure from the Materials Project or the Crystallography Open Database and relaxing it with the learned potential PET-OMat"}, "values": {"band_gap_eV": 5.43, "gap_type": "indirect", "valence_top_at": "Γ", "conduction_bottom_at": "zone-boundary point k = (1, 0, 0)", "least_direct_gap_eV": 5.48, "least_direct_gap_at": "zone-boundary point k = (1, 0, 0)", "band_gap_with_spin_orbit_eV": 5.43, "least_direct_gap_with_spin_orbit_eV": 5.48}, "ground_state": {"method": "r²SCAN", "program": "dft", "energy_above_hull_meV_per_atom": 30, "band_gap_eV": 4.17, "band_gap_with_spin_orbit_eV": 4.17, "magnetic_order": "none"}, "notes_on_the_results": {"on_the_method": {"known_error": "In our tests on crystals other than halides to which it gave 4 to 6 eV, HSE06 missed 14 measured band gaps by 0.4 eV on average, nearly always too narrow, and 28 edges of absorption by as much, either way."}}, "run_times": {"this_property": ["HSE06 single point with band energies (12 atoms, 36 k-points, bands at 2 k-points): 15 s on 16 vCPUs (AMD EPYC).", "HSE06 single point (12 atoms, 24 k-points): 9 s on 16 vCPUs (AMD EPYC).", "HSE06+SOC single point (12 atoms, 24 k-points): 53 s on 16 vCPUs (AMD EPYC).", "Together these used 21 vCPU-minutes."]}}